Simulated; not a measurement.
{"formula": "Ba2Mg3F10", "space_group": "C2/m", "property": "refractive index and optical absorption", "method": {"name": "r²SCAN by independent particles, moved to HSE06's gap, without excitons, local fields, phonons or spin–orbit coupling", "program": "dft", "known_error": "In our tests on 54 crystals with direct gaps over 1.2 eV, it missed the refractive index measured below the gap by 3% on average, while Abbe numbers were about a quarter too high, and absorption near the edge was often only half the measured."}, "notes": ["The onsets rest on HSE06's gap, which is too narrow in such halides, and leave out excitons, which lower a real edge and so take back part of that error. In our tests on five, that gap lay from 1.5 eV under the measured edge of absorption to 0.3 above it.", "The remaining notes are on the crystal's structure and ground state.", "The gap of a halide in r²SCAN is typically 25 to 35% too narrow, by our tests."], "structure": {"cell": {"a": 18.487, "b": 5.931, "c": 7.783, "beta": 112}, "sites": [["Ba", "4i", 0.1143, 0, 0.7203], ["Ba", "4i", 0.2172, 0, 0.3154], ["Mg", "4g", 0, 0.2465, 0], ["Mg", "4i", 0.3227, 0, 0.984], ["Mg", "4i", 0.4262, 0, 0.5456], ["F", "4e", 0.25, 0.25, 0], ["F", "4h", 0, 0.2805, 0.5], ["F", "4i", 0.0168, 0, 0.1801], ["F", "4i", 0.2634, 0, 0.7195], ["F", "4i", 0.3664, 0, 0.2566], ["F", "4i", 0.4781, 0, 0.8179], ["F", "8j", 0.1107, 0.2473, 0.0263], ["F", "8j", 0.148, 0.262, 0.4736]], "relaxed_in": "r²SCAN", "starting_structure": "a calculated one from the Materials Project"}, "values": {"refractive_index_at_long_wavelengths": 1.48, "electronic_permittivity": 2.19, "refractive_index_at_589_nm": 1.49, "birefringence_at_long_wavelengths": 0.007, "birefringence_at_589_nm": 0.008, "abbe_number": 110, "onset_of_direct_absorption_at_1_per_μm_eV": 9.57, "onset_above_band_gap_eV": 0.09, "onset_of_direct_absorption_at_10_per_μm_eV": 10.39, "direct_absorption_at_589_nm_per_μm": 0, "efficiency_of_an_ideal_solar_cell_0.5_μm_thick_by_direct_absorption_percent": 0.0}, "ground_state": {"method": "r²SCAN", "program": "dft", "energy_above_hull_meV_per_atom": 0, "magnetic_order": "none"}, "notes_on_the_results": {"notes": ["Every transition is moved up by 1.27 eV, which makes the least direct gap 9.50 eV, as in HSE06. That is also its band gap, to within 0.02 eV.", "The transition across r²SCAN's least direct gap, at Γ, is allowed: its Kane energy 2|p|²/m is 2.23 eV, as a mean over polarisations. That is summed over the 2 transitions within about 0.03 eV of the lowest. Another strong transition lies only 0.08 eV higher, and isn't counted.", "Some polarisation reaches 1 per μm at 9.53 eV, and at 9.61 eV all of them do, a spread of 0.09 eV. The first polarisation lies at 29° from a and the last at 53° from a, 82° apart.", "Up to 17 eV, the mean ε₂, smoothed, has a peak of 3.0 at 12.1 eV."]}, "run_times": {"this_property": ["HSE06 single point with band energies (30 atoms, 16 k-points, bands at 1 k-point): 27 s on 16 vCPUs (AMD EPYC).", "r²SCAN single point with independent-particle optics, 2 runs (30 atoms, 48 k-points): 15 s (1 k-point for the optics, 90 empty bands) and 4.6 min (125 empty bands) on 16 vCPUs (AMD EPYC).", "Together these used 85 vCPU-minutes."]}}